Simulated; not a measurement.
{"formula": "SrAgGa4", "space_group": "Cmcm", "property": "electric field gradients and quadrupole couplings", "method": {"name": "r²SCAN", "program": "dft", "known_error": "In our tests on 74 crystals, 83 quadrupole couplings of various elements lay typically 10% from the measured ones, and within 25% four times in five, though small ones can be far off."}, "notes": ["The gradients are for atoms at rest. Vzz is the tensor's principal value of largest size. A coupling is the size of eQVzz/h, for the isotope's tabulated quadrupole moment Q (Stone, IAEA, INDC(NDS)-0833, 2021). A site's number counts its element's sites in the structure's order."], "caution": "Some of these results are doubtful; see the notes after them.", "structure": {"cell": {"a": 4.442, "b": 16.097, "c": 6.908}, "sites": [["Sr", "4c", 0, 0.3766, 0.25], ["Ag", "4c", 0, 0.7258, 0.25], ["Ga", "4a", 0, 0, 0], ["Ga", "4c", 0, 0.5645, 0.25], ["Ga", "8f", 0, 0.1702, 0.0593]], "relaxed_in": "r²SCAN", "starting_structure": "a calculated one from the Alexandria database"}, "values": {"sites": {"Sr": {"Vzz_1e21_V_per_m2": 2.42, "asymmetry": 0.31, "isotope": "87Sr", "quadrupole_coupling_size_MHz": 17.9, "highest_NQR_line_MHz": 2.95}, "Ag": {"Vzz_1e21_V_per_m2": -0.96, "asymmetry": 0.28}, "Ga1": {"Vzz_1e21_V_per_m2": -6.15, "asymmetry": 0.54, "Vzz_axis": "at 15° to its shortest bond (to Ga)", "isotope": "69Ga", "quadrupole_coupling_size_MHz": 25.4, "highest_NQR_line_MHz": 13.3}, "Ga2": {"Vzz_1e21_V_per_m2": -4.78, "asymmetry": 0.39, "Vzz_axis": "along b (towards a neighbouring Ag)", "isotope": "69Ga", "quadrupole_coupling_size_MHz": 19.8, "highest_NQR_line_MHz": 10.1}, "Ga3": {"Vzz_1e21_V_per_m2": -5.61, "asymmetry": 0.14, "Vzz_axis": "towards a neighbouring Ga", "isotope": "69Ga", "quadrupole_coupling_size_MHz": 23.2, "highest_NQR_line_MHz": 11.6}}}, "ground_state": {"method": "r²SCAN", "program": "dft", "energy_above_hull_meV_per_atom": 147, "magnetic_order": "none"}, "notes_on_the_results": {"notes": ["By Löwdin's projections, Ga1's p orbital along the axis of Vzz holds 0.71 electrons, and the two across it 0.58 each on average; Ga2's p orbital along the axis of Vzz holds 0.73 electrons, and the two across it 0.59 each on average; Ga3's p orbital along the axis of Vzz holds 0.80 electrons, and the two across it 0.69 each on average. These counts move charge from anions to cations, so they compare only between sites with like neighbours, and to about 0.03 electron. In our tests an imbalance of under 0.2 electron followed the gradient poorly.", "At Sr and Ag, a coarser mesh of k-points may change the gradient by up to a quarter, or by 0.04 × 10²¹ V/m² where it is small."]}, "run_times": {"this_property": ["r²SCAN single point with electric field gradients, 2 runs (12 atoms): 13 s (756 k-points) and 14 s (360 k-points) on 16 vCPUs (Intel Xeon).", "r²SCAN single point (12 atoms, 360 k-points): 21 s on 16 vCPUs (Intel Xeon).", "Together these used 13 vCPU-minutes."]}}